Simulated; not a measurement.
{"stack_from_the_bottom_up": "Mo(110) | about 12 H atoms per nm² | Mo(110)", "subject": "The electrical resistance and the adhesion of a join that holds foreign atoms, such as an etch, a precursor or the air leaves, as at the floor of a via in a chip's wiring.", "series": ["Conductors on both sides of about 12 H atoms per nm² (what changes is the conductor)", "H between two crystals of Mo(110) (what changes is its amount)", "About 12 foreign atoms per nm² between two crystals of Mo(110) (what changes is their element)"], "method": {"structure": "Plane-wave PAW r²SCAN in our DFT code, at 0 K, with a smooth cutoff centred on 510 eV and no spin–orbit coupling. The slab has 86 atoms and 56 Å², with vacuum beyond it and a dipole correction. Its crystals share one plane lattice, at which each bulk was relaxed along the normal. Each lead's outer planes keep that bulk's spacing, and the upper ones move as one block. The rest was relaxed with 14 k-points in the plane and 0.2 eV of Gaussian smearing, without spin.", "search": "The learned potentials PET-MAD-XS and PET-MAD proposed forms, in 990 relaxations and short anneals. Those varied each crystal's translation and twin, the foreign atoms' places, and the number of each lead's atoms at its face (by whole formula units), which come from or go to its bulk. 2 of 4 independent searches ended within 0.01 J/m² of PET-MAD's lowest. r²SCAN relaxed 12 forms, and the lowest that kept both leads' crystals whole is given. The faces, their orientation and the repeat were chosen, and the foreign atoms were kept at the join and from forming a gas's molecules, so their loss wasn't tried.", "resistance": "Landauer transmission at zero bias between two semi-infinite perfect crystals, from plane-wave PAW DFT in our DFT code, in r²SCAN, PBEsol and LAK (the meta-GGA of Lebeda, Aschebrock and Kümmel), all on one structure. The junction's potential comes from a slab of 166 atoms, with about 15 Å or more of each crystal, k-points that span 38 Å or more, a Gaussian smearing of 0.1 eV and no search for lower electronic states. Each crystal's potential comes from a bulk run of its own. The plane waves fade out smoothly around 510 eV in r²SCAN, 480 eV in PBEsol and 570 eV in LAK. The conductance per area, G, is averaged over the electrons' energies at 300 K, with the atoms at rest, and is summed over 100 inequivalent k-points in r²SCAN, on a fixed mesh of 14×14. With G₁ and G₂ the perfect crystals' ballistic conductances, the specific resistance is 1/G − (1/G₁ + 1/G₂)/2, a formula that takes the arriving electrons' directions to be randomised. 1 fΩ m² is 10⁻¹⁵ Ω m².", "adhesion": "The work of separation is the least that was found for a cut at the join, with the foreign atoms free to take any place on either face, so a fast crack may need more. The leads' atoms only relax after each such move, though that can rebuild a face. None comes from or goes to the bulk on parting, so the faces keep any vacancies of the join. The potentials relaxed 931 partings, and r²SCAN their best 6. Those came from two independent searches, whose works differed by 0.02 J/m² (0.5%). They tried other places for the foreign atoms only in cuts that ran among them or within about a plane of the nearest, though then from any depth, and only relaxed the other cuts. Each half keeps the stack's plane lattice, and was shaken and relaxed by r²SCAN, with no other search for reconstructions. The energies are single points with 32 k-points and 0.15 eV of smearing, extrapolated to none, each with a search for lower electronic states, which tries other magnetic orders in r²SCAN only. PBEsol and RPBE use r²SCAN's structures, scaled evenly to their own mean volume of the two leads."}, "checks_and_errors": {"resistance": "This method missed its lab check. On sharp joins of 27 pairs of elemental metals, the main method differed from the resistances measured in cold, mostly sputtered multilayers by a factor of 1.8 on average, with 16 too high, and several off by over threefold. A magnet counted by a quarter of the sum of its two spins' resistances. Without the 4 pairs that mix most in those samples the mean factor was 1.6. Where two pairs' measurements differ by over 75%, it ordered them rightly 83% of the time. Through a layer of h-BN it was many orders of magnitude under the one measurement, whose transferred sheet may not have been in clean contact. We found no usable measurement for a conducting liner, a residue or a compound's join. As a second code, SIESTA with TBtrans repeated 88 of our smaller junctions in PBEsol, on the same structures and by the same formula. Of those, 53 had a liner or residue, and 81 were drawn at random. It gave no result on 2 more. It hadn't finished 2 more. Our DFT code's whole resistance differed from SIESTA's by a median 1.9%, and by at most 17%.", "adhesion": "Works of adhesion missed our lab check, on 12 similar pairs, nearly all with Cu. Clean cells at 0 K differed from the measurements, most of which were made hot, by 99% of their size on average (10 too high).", "our_tests_of_these_stacks": "In 12 stacks, longer leads with refined k-points moved the resistance by under 4%, but by 9% through graphene. In eight, denser k-points moved the work by under 1%. The structure is far less sure. Nearly tied forms have differed twofold in resistance. In ten such joins a repeat of 1.6 to 2 times the area, with nearly the same amount, changed the resistance by a median 11% and by up to 33%. It changed the work by a median 11% and by up to 43%, except that the weakest join's doubled. Those changes include any misses of the searches. In 12 drawn at random, a search of twice the effort from another seed ended over 0.01 J/m² lower twice and higher twice, by up to 0.09 J/m² (about 4% of a typical work). ", "limits": "A join with foreign atoms is in the lowest form that was found with the conductors' faces free to rearrange, and not as a process would leave it. Leads of one conductor are aligned or twinned, so their clean join has no ordinary grain boundary and little or no resistance, whereas two conductors' has its own. The repeat is too small for wide islands. Semilocal functionals can make an oxide or a halide conduct too well."}, "layers_in_r²SCAN": {"lower Mo": {"crystal": "bcc", "surface_cells": 8, "principal_strains_in_the_plane_percent": [0.0, 0.0], "strain_along_the_normal_percent": 0.0}, "H": {"atoms": {"H": 7}, "atoms_per_nm2": 12.5, "range_of_their_heights_A": 2.58}, "upper Mo": {"crystal": "bcc", "surface_cells": 8, "principal_strains_in_the_plane_percent": [0.0, 0.0], "strain_along_the_normal_percent": 0.0, "least_angle_between_its_closest_rows_and_those_of_the_crystal_below_deg": 0}, "the_conductor's_atoms_at_the_join_beyond_two_perfect_faces": -1}, "resistance": {"by_method": {"r²SCAN": {"specific_resistance_fOhm_m2": 0.348, "conductance_per_fOhm_m2": 0.8249, "perfect_crystal's_ballistic_conductance_per_fOhm_m2": 1.16, "percent_of_channels_reflected": 28.7, "change_in_the_resistance_on_every_other_k_point_percent": 3.6}, "PBEsol": {"specific_resistance_fOhm_m2": 0.32, "conductance_per_fOhm_m2": 0.8638, "perfect_crystal's_ballistic_conductance_per_fOhm_m2": 1.19, "percent_of_channels_reflected": 27.6, "change_in_the_resistance_on_every_other_k_point_percent": 3.3}, "LAK": {"specific_resistance_fOhm_m2": 0.385, "conductance_per_fOhm_m2": 0.781, "perfect_crystal's_ballistic_conductance_per_fOhm_m2": 1.12, "percent_of_channels_reflected": 30.1, "change_in_the_resistance_on_every_other_k_point_percent": 1.0}}, "range_across_methods_as_percent_of_their_mean": 18.5, "what_it_adds_to_a_via_of_10_by_10_nm_in_r²SCAN_ohm": 3.48}, "adhesion": {"the weakest cut": {"work_of_separation_J_m2": {"r²SCAN": 4.2, "PBEsol": 4.53, "RPBE": 3.54}, "H_atoms_on_each_half": {"lower": 4, "upper": 3}, "outer_layers_of_each_relaxed_half_ending_at_its_face": {"lower": "8 Mo / 7 Mo / 4 H", "upper": "8 Mo / 8 Mo / 3 H"}, "work_functions_of_the_parted_faces_in_r²SCAN_eV": {"lower half": 4.55, "upper half": 4.58}}}, "other_low_forms": [{"r²SCAN_energy_over_the_given_form_J_m2": 0.005, "r²SCAN_specific_resistance_fOhm_m2": 0.363}, {"r²SCAN_energy_over_the_given_form_J_m2": 0.008, "r²SCAN_specific_resistance_fOhm_m2": 0.347}], "with_copper_for_comparison": {"Cu(111) | about 12 H atoms per nm² | Cu(111)": {"specific_resistance_fOhm_m2": {"r²SCAN": 0.268, "PBEsol": 0.244, "LAK": 0.289}, "work_of_separation_J_m2": {"r²SCAN": 1.81, "PBEsol": 2.08, "RPBE": 1.16}}}, "bonds_and_charges_in_r²SCAN": {"H": {"its_atoms": {"H": {"atoms": 7, "mean_bader_charge_e": -0.44}}, "their_neighbours": {"H-H": {"shortest_A": 1.85}, "H-Mo": {"shortest_A": 1.83, "within_2.11_A": {"for_each_atom": 3.1, "mean_A": 1.92}}}, "the_leads'_atoms_within_its_range_of_heights": {"Mo": {"atoms": 7, "mean_bader_charge_e": 0.19}}, "the_leads'_atoms_that_it_touches_beyond_that_range": {"Mo": {"atoms": 9, "mean_bader_charge_e": 0.16}}}, "the leads' deeper relaxed planes": {"lower Mo": {"Mo": {"atoms": 16, "mean_bader_charge_e": 0.01}}, "upper Mo": {"Mo": {"atoms": 11, "mean_bader_charge_e": 0.03}}}, "net_bader_charge_e_per_nm2": {"H": -5.5}}, "notes": ["From the bottom up, the repeat's layers of atoms around the H are 8 Mo / 8 Mo / 2 H / 7 Mo + 5 H (over 1.6 Å) / 8 Mo / 8 Mo, with 2.2, 1.1, 1.4, 2.0 and 2.2 Å between their mean heights. The plane there that the fewest bonds between the leads' atoms cross has 85% as many as in the lower crystal, counting a bond as fading from 2.81 to 3.14 Å."], "structure": {"about": "The relaxed slab. Its first 16 atoms and its next 16 are perfect crystal, which the lower and the upper lead continue.", "cell_A": [[7.7178, 0.0, 0.0], [2.5726, 7.2764, 0.0], [0.0, 0.0, 34.0]], "atoms_A": [["Mo", 5.145, 3.638, 8.728], ["Mo", 5.145, 6.367, 8.728], ["Mo", 2.573, 1.819, 8.728], ["Mo", 2.573, 4.548, 8.728], ["Mo", 0.0, 0.0, 8.728], ["Mo", 7.718, 2.729, 8.728], ["Mo", 7.718, 5.457, 8.728], ["Mo", 5.145, 0.91, 8.728], ["Mo", 6.432, 4.548, 6.5], ["Mo", 3.859, 0.0, 6.5], ["Mo", 3.859, 2.729, 6.5], ["Mo", 3.859, 5.457, 6.5], ["Mo", 1.286, 0.91, 6.5], ["Mo", 1.286, 3.638, 6.5], ["Mo", 9.004, 6.367, 6.5], ["Mo", 6.432, 1.819, 6.5], ["Mo", 3.864, 2.709, 24.413], ["Mo", 6.436, 7.256, 24.413], ["Mo", 6.436, 4.528, 24.413], ["Mo", 6.436, 1.799, 24.413], ["Mo", 9.009, 6.347, 24.413], ["Mo", 1.291, 3.618, 24.413], ["Mo", 1.291, 0.889, 24.413], ["Mo", 3.864, 5.437, 24.413], ["Mo", 5.15, 3.618, 26.641], ["Mo", 5.15, 0.889, 26.641], ["Mo", 7.723, 5.437, 26.641], ["Mo", 7.723, 2.709, 26.641], ["Mo", 2.577, 7.256, 26.641], ["Mo", 2.577, 4.528, 26.641], ["Mo", 2.577, 1.799, 26.641], ["Mo", 5.15, 6.347, 26.641], ["Mo", 1.278, 0.913, 15.406], ["Mo", 1.29, 3.63, 15.426], ["Mo", 9.009, 6.365, 15.415], ["Mo", 6.449, 1.781, 15.409], ["Mo", 6.44, 4.56, 15.402], ["Mo", 3.851, -0.005, 15.427], ["Mo", 3.846, 2.716, 15.419], ["Mo", 3.83, 5.489, 15.378], ["Mo", 2.578, 1.823, 13.203], ["Mo", 2.563, 4.548, 13.184], ["Mo", -0.003, 0.009, 13.184], ["Mo", 7.721, 2.728, 13.184], ["Mo", 7.715, 5.451, 13.197], ["Mo", 5.145, 0.901, 13.188], ["Mo", 5.147, 3.635, 13.178], ["Mo", 5.142, 6.371, 13.179], ["Mo", 3.858, 2.728, 10.958], ["Mo", 3.857, 5.458, 10.955], ["Mo", 1.286, 0.91, 10.952], ["Mo", 1.286, 3.639, 10.965], ["Mo", 9.003, 6.368, 10.951], ["Mo", 6.43, 1.82, 10.956], ["Mo", 6.431, 4.549, 10.956], ["Mo", 3.858, 0.001, 10.965], ["Mo", 7.697, 0.005, 17.675], ["Mo", 2.566, 4.563, 17.673], ["Mo", 2.511, 1.783, 17.677], ["Mo", 5.085, 6.436, 17.615], ["Mo", 5.151, 0.862, 17.687], ["Mo", 7.796, 5.453, 17.648], ["Mo", 7.738, 2.688, 17.69], ["Mo", 1.277, 0.894, 19.944], ["Mo", 3.839, 5.484, 19.974], ["Mo", 3.847, 2.711, 19.949], ["Mo", 3.862, 0.025, 19.963], ["Mo", 6.454, 4.492, 20.014], ["Mo", 6.45, 1.779, 19.961], ["Mo", 9.017, 6.351, 19.952], ["Mo", 1.289, 3.627, 19.937], ["Mo", 2.577, 1.809, 22.168], ["Mo", 5.148, 6.358, 22.192], ["Mo", 5.14, 3.621, 22.196], ["Mo", 5.153, 0.892, 22.186], ["Mo", 7.717, 5.432, 22.172], ["Mo", 7.731, 2.702, 22.191], ["Mo", 2.576, 7.257, 22.185], ["Mo", 2.574, 4.53, 22.189], ["H", 5.303, 2.478, 16.736], ["H", 4.392, 4.799, 18.302], ["H", 4.752, 4.2, 16.346], ["H", 6.513, 4.128, 17.289], ["H", 5.564, 3.05, 18.929], ["H", 6.371, 5.846, 18.776], ["H", 3.801, 3.076, 18.001]]}, "run_times": ["r²SCAN relaxation of a bulk crystal, in our DFT code (1 atoms): 5 s on 8 vCPUs (AMD EPYC).", "r²SCAN relaxation of the bulk crystals on their common plane lattice, in our DFT code (1 atoms): 7 s on 8 vCPUs (AMD EPYC).", "search for the stack's forms with the learned potentials PET-MAD-XS and PET-MAD, 4 runs (86 to 87 atoms): 831 to 2,334 s each on 16 vCPUs (AMD EPYC, Intel Xeon).", "r²SCAN relaxation of the stack, in our DFT code, 12 runs (86 to 87 atoms): 249 to 933 s each on 16 vCPUs (AMD EPYC, Intel Xeon).", "r²SCAN single point of a strained bulk crystal, in our DFT code (1 atoms): 11 s on 16 vCPUs (AMD EPYC).", "r²SCAN single point, in our DFT code, 5 runs (35 to 86 atoms): 298 to 4,276 s each on 16 vCPUs (AMD EPYC, Intel Xeon).", "search for the weakest cut with the learned potentials PET-MAD-XS and PET-MAD, 2 runs (86 atoms): 213 to 237 s each on 16 vCPUs (AMD EPYC).", "r²SCAN relaxation of one of the parted halves, in our DFT code, 12 runs (35 to 51 atoms): 37 to 261 s each on 16 vCPUs (AMD EPYC, Intel Xeon).", "PBEsol relaxation of a bulk crystal, in our DFT code (1 atoms): 5 s on 8 vCPUs (AMD EPYC).", "PBEsol single point, in our DFT code, 3 runs (35 to 86 atoms): 194 to 2,259 s each on 16 vCPUs (AMD EPYC, Intel Xeon).", "RPBE relaxation of a bulk crystal, in our DFT code (1 atoms): 5 s on 8 vCPUs (AMD EPYC).", "RPBE single point, in our DFT code, 3 runs (35 to 86 atoms): 411 to 570 s each on 16 vCPUs (AMD EPYC, Intel Xeon).", "r²SCAN transmission in our DFT code, 3 runs (166 atoms): 821 to 1,604 s each on 32 vCPUs (AMD EPYC, AMD EPYC 9755).", "PBEsol transmission in our DFT code (166 atoms): 889 s on 32 vCPUs (Intel Xeon).", "LAK transmission in our DFT code (166 atoms): 1,497 s on 32 vCPUs (AMD EPYC)."]}